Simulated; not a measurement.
{"material": "amorphous Y₆₆Zr₁₈Si₉Hf₇ oxide", "nominal_atomic_percent": {"Hf": 2.62, "O": 62.55, "Si": 3.37, "Y": 24.72, "Zr": 6.74}, "how_its_cells_were_made": "The learned potential PET-MAD-S 1.6 cooled 6 melts of about 100 atoms (starting temperature 3500 to 4000 K) at 77 to 270 K/ps, with its pressure corrected to DFT's, to 45% of their starting temperature, and then to 300 K in a few ps. VASP, in r²SCAN+rVV10 without spin, then relaxed each glass's atoms and volume at 0 K. Springs kept the hot anions from pairing. So fast a quench leaves more disorder than a real glass has, and the composition may really crystallise or unmix.", "cell": "Number 6 of 6. One cell's values scatter about the glass's.", "atoms_in_the_cell": {"Hf": 3, "O": 62, "Si": 3, "Y": 24, "Zr": 7}, "structure": {"method": "A learned potential's quench, last relaxed in r²SCAN+rVV10 by our DFT code.", "cubic_cell_side_angstrom": 10.989, "positions_angstrom": {"Hf": [[7.68, 9.6, 1.85], [4.48, 3.47, 0.38], [4.96, 0.64, 7.65]], "O": [[10.24, 5.45, 9.23], [10.67, 8.77, 0.53], [6.33, 0.06, 6.28], [5.09, 7.49, 10.4], [6.49, 8.12, 6.53], [6.3, 2.44, 0.44], [1.2, 10.4, 5.55], [8.83, 10.91, 3.09], [0.57, 0.1, 2.56], [7.15, 5.08, 3.76], [3.58, 2.25, 7.3], [9.15, 0.01, 5.82], [8.51, 5.78, 1.15], [9.61, 3.54, 2.53], [3.67, 1.6, 0.19], [8.87, 10.96, 8.74], [9.23, 8.42, 5.65], [10.89, 8.69, 8.78], [0.55, 2.03, 0.5], [3.39, 10.45, 1.83], [3.22, 6.28, 2.63], [2.87, 8.19, 0.81], [7.35, 5.87, 9.7], [0.56, 2.38, 6.03], [3.29, 0.1, 8.83], [1.34, 3.1, 3.5], [8.74, 3.05, 0.13], [5.05, 7.04, 4.53], [5.79, 4.94, 1.33], [2.52, 4.13, 0.6], [0.39, 6.05, 0.78], [4.18, 2.92, 2.53], [7.92, 8.34, 0.16], [0.48, 0.42, 8.48], [6.37, 7.81, 2.21], [1.57, 7.69, 6.45], [10.81, 4.89, 6.75], [4.8, 6.5, 7.89], [7.07, 2.21, 2.95], [3.43, 8.49, 8.65], [5.46, 3.51, 5.37], [3.1, 4.86, 5.38], [3.15, 0.76, 4.2], [3.13, 8.94, 4.38], [8.68, 2.69, 5.37], [8.91, 10.9, 0.45], [9.15, 3.31, 8.14], [4.89, 4.07, 9.56], [6.61, 4.54, 7.47], [0.64, 3.36, 8.98], [8.59, 7.72, 8.25], [8.77, 8.32, 3.05], [6.04, 10.44, 0.69], [6.24, 10.26, 3.31], [5.82, 10.24, 8.91], [3.63, 10.28, 6.4], [6.31, 1.85, 8.53], [1.44, 10.56, 10.71], [10.9, 5.96, 4.3], [2.86, 6.14, 9.76], [0.76, 8.25, 3.08], [8.14, 5.98, 6.11]], "Si": [[2.73, 10.41, 5.01], [4.02, 7.1, 9.23], [10.51, 4.23, 8.18]], "Y": [[4.35, 8.15, 6.3], [4.07, 9.93, 10.48], [10.38, 7.07, 6.86], [7.16, 0.51, 10.11], [7.48, 0.81, 4.61], [2.18, 1.75, 2.07], [7.21, 3.62, 9.43], [10.61, 3.78, 4.6], [2.53, 2.62, 5.31], [10.0, 1.45, 7.16], [4.43, 4.23, 7.37], [10.76, 4.01, 0.11], [4.74, 4.85, 3.64], [9.83, 1.38, 1.8], [1.98, 1.66, 9.6], [9.6, 7.25, 10.21], [5.24, 0.95, 2.15], [10.33, 9.79, 4.3], [1.93, 6.7, 4.54], [7.31, 7.36, 4.47], [7.96, 9.69, 7.17], [10.15, 6.79, 2.46], [4.36, 8.47, 2.65], [1.72, 9.66, 7.75]], "Zr": [[1.37, 9.51, 1.51], [7.64, 3.78, 1.82], [6.72, 6.71, 0.52], [7.04, 6.55, 7.78], [2.36, 6.14, 0.75], [10.47, 10.29, 9.98], [7.34, 4.12, 5.57]]}}, "density": {"method": "The volume that VASP's r²SCAN+rVV10 gave after the learned potential's quench.", "known_error": "It was 4% from the measured density (root mean square) in 45 oxide glasses and dense films.", "g_per_cm3": 5.49}, "thermal_conductivity": {"method": "Calculated by the harmonic theory of Allen and Feldman, in r²SCAN+rVV10 without spin, by our plane-wave PAW DFT code. That relaxed the cell's atoms again at its volume, to 0.003 eV/Å, and found its force constants by perturbation theory, at 500 eV and Γ. They were interpolated to 4×4×4 wavevectors, with the long-ranged forces of the Born charges. A mode's diffusivity sums its couplings to the others by the heat flux, and we gave that sum's delta function a Gaussian's standard deviation of 1.1 meV, which is four spacings of the lower half of the modes. The modes have Bose–Einstein statistics, and the structure is frozen at every temperature. Anharmonicity, the long free paths of sound waves, any electrons' heat and a film's interfaces are left out.", "known_error": "It usually reads low, and it failed its check on films. For about 55 bulk oxide glasses at room temperature, it gave a median 0.8 of the measured value, and 0.65 to 1.1 for eight in ten. About a quarter of those were measured as diffusivities, which we multiplied by our own heat capacities. For 19 oxide and nitride films the median was 0.8 too, but that range was 0.5 to 1.6, and it predicted the changes between one laboratory's films no better than assuming none. In–Zn and In–Ga–Zn oxides read 0.45 to 0.75, and no oxide of Hf or Zr could be checked. Other temperatures are nearly unchecked, and the cold values can be much lower still, as Si₃N₄'s was at 100 K.", "at_300_k_w_per_m_k": 0.919, "along_x_y_and_z_at_300_k_w_per_m_k": [0.913, 0.91, 0.934], "by_temperature_w_per_m_k": {"100 K": 0.477, "150 K": 0.657, "200 K": 0.78, "250 K": 0.863, "300 K": 0.919, "400 K": 0.987, "500 K": 1.02, "600 K": 1.04}}, "dielectric_response": {"method": "Perturbation theory in r²SCAN+rVV10 by our DFT code, on a shifted 2×2×2 mesh, with the ions' part from the harmonic modes at Γ. One soft mode can dominate that part in a cell.", "known_error": "These weren't themselves checked against measurements. In 356 oxide cells both constants were a median 2% above those of a method in VASP, whose static constant erred by about 25% against measured oxides. That one was 1.6 to 1.8 times too high for five of nine films with much La or Zr, and only 0.4 to 0.6 of the four highest measured constants, those of Nb₂O₅, SrTa₂O₆, LaLuO₃ and a bismuth borate.", "electronic_dielectric_constant": 4.01, "static_dielectric_constant": 18.5, "mean_born_charges_e": {"Hf": 4.78, "O": -2.39, "Si": 3.33, "Y": 3.78, "Zr": 4.72}}, "notes_on_the_results": {"remarks": ["3 of the 6 melts showed Bragg peaks at first, and ended amorphous only when cooled again, faster."]}, "run_times": ["r²SCAN+rVV10 relaxation, perturbation theory with a field and Allen–Feldman sums in our DFT code (99 atoms): 658 s on 16 vCPUs (AMD EPYC)."]}